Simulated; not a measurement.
{"formula": "NH4V(NH3)O(PO4)", "space_group": "P2_1", "property": "orbital make-up of the electronic states", "method": {"name": "r²SCAN+U+rVV10 (U = 1 eV on V), with Löwdin's projections of the states", "program": "our DFT code", "known_error": "In our tests on eleven compounds of Cr to Ni, VASP's U, which acts on other orbitals than our DFT code's, gave the d states 1 to 9 points more of the valence edge, in one made the lowest empty state another band's, and moved the d states' centre up by up to 0.4 eV and the anion's p down by up to 0.6 in the five where those were compared, while another choice of orbitals often changes a share by 10 to 60% of itself."}, "notes": ["Our DFT code projects the states on free atoms' orbitals, made orthogonal by Löwdin's method, and our own script averages over energy, so counts and shares are approximate.", "A shell's centre is the mean energy of the middle 80% of its filled states, over all its element's atoms, and its marks are the means around their 10% and 90% points. Its count includes its share of the bonds, so a formally empty shell has one too.", "What a shell has below the lowest energy that is counted, as in the 2s bands of N, O and F, is left out, so its count can be short.", "Energies are from the valence-band top, and states are counted down to −12 eV. A shell may have gaps between its marks, so its centre is a mean and needn't be a level. Weight in a distant band can pull a mark far out, and the centre too.", "The U lowers the filled states of the shell that it acts on and raises the empty ones, so these figures depend on its size.", "The shares of the highest filled and the lowest empty state are means over any states that are degenerate with them. Those within 0.3 eV can differ, since a flatter band nearby can outweigh that state.", "The rest of the states lies in shells that aren't named, such as most elements' outer s, or in no orbital, as between the atoms. Most metals' empty p shells aren't projected on, so their neighbours' counts and shares take in part of that weight.", "The remaining notes are on the crystal's structure and ground state.", "r²SCAN+U+rVV10 can choose the wrong magnetic order, or give one to a crystal that really has none.", "A U can give moments to a compound with one d electron that really has none, as it does the metal SrVO₃, and VO₂, whose ions really pair."], "caution": "The crystal's structure or ground state is in some doubt; see the notes after the results.", "structure": {"cell": {"a": 6.727, "b": 4.869, "c": 8.317, "beta": 90.2}, "sites": [["V", "2a", 0.1472, 0, 0.3364], ["P", "2a", 0.1293, 0.9547, 0.7242], ["O", "2a", 0.0323, 0.2818, 0.1894], ["O", "2a", 0.0782, 0.2606, 0.7258], ["O", "2a", 0.1215, 0.8321, 0.5499], ["O", "2a", 0.3283, 0.8575, 0.245], ["O", "2a", 0.3334, 0.9151, 0.7991], ["N", "2a", 0.3351, 0.3103, 0.4396], ["N", "2a", 0.3333, 0.4347, 0.9837], ["H", "2a", 0.2052, 0.4074, 0.0502], ["H", "2a", 0.2607, 0.4808, 0.4775], ["H", "2a", 0.3243, 0.6134, 0.9163], ["H", "2a", 0.3479, 0.2727, 0.9058], ["H", "2a", 0.437, 0.3674, 0.3546], ["H", "2a", 0.4135, 0.2435, 0.537], ["H", "2a", 0.4523, 0.4432, 0.0611]], "relaxed_in": "r²SCAN+U+rVV10 (U = 1 eV on V)", "starting_structure": "a calculated one from the Materials Project"}, "values": {"filled_shells": {"V 3d": {"electrons_per_atom": 3.0, "centre_eV": -3.05, "lower_mark_eV": -6.1, "upper_mark_eV": -0.1}, "P 3p": {"electrons_per_atom": 1.0, "centre_eV": -6.21, "lower_mark_eV": -7.8, "upper_mark_eV": -3.7}, "O 2p": {"electrons_per_atom": 5.0, "centre_eV": -3.85, "lower_mark_eV": -7.3, "upper_mark_eV": -1.9}, "N 2p": {"electrons_per_atom": 4.3, "centre_eV": -7.05, "lower_mark_eV": -8.6, "upper_mark_eV": -3.5}, "H 1s": {"electrons_per_atom": 0.5, "centre_eV": -7.94, "lower_mark_eV": -8.9, "upper_mark_eV": -6.5}}, "shares_within_0.3_eV_of_the_valence_band_top_percent": {"V 3d": 75, "O 2p": 22, "P 3p": 1, "H 1s": 1, "the rest": 1}, "shares_within_0.3_eV_of_the_conduction_band_bottom_percent": {"V 3d": 69, "O 2p": 25, "H 1s": 1, "N 2p": 1, "the rest": 3}, "shares_of_the_highest_filled_state_percent": {"V 3d": 74, "O 2p": 23, "N 2p": 1, "the rest": 1}, "shares_of_the_lowest_empty_state_percent": {"V 3d": 70, "O 2p": 24, "H 1s": 1, "N 2p": 1, "the rest": 4}, "other_spins_edge_below_the_valence_band_top_eV": 1.69, "other_spins_edge_above_the_conduction_band_bottom_eV": 0.72, "top_and_bottom_have_opposite_spins": false}, "ground_state": {"method": "r²SCAN+U+rVV10", "program": "our DFT code", "energy_above_hull_meV_per_atom": 0, "magnetic_order": "ferromagnetic", "kind_of_order_is_decided_in_this_method": false}, "notes_on_the_results": {"notes": ["The remaining notes are on the crystal's structure and ground state.", "The magnetic order is undecided, since the lowest states are too close to rank with confidence.", "The electrons with a U may settle in several states, and this is the lowest that a search found in this cell."]}, "run_times": {"this_property": ["Our DFT code, r²SCAN+U+rVV10 single point with density of states (32 atoms, 60 k-points, 756-point k-mesh for the density of states, spin-polarised): 2.3 min on 16 vCPUs (AMD EPYC)."]}}